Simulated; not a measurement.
{"series": "GaN with 4 Ca on cation sites and 4 Si on cation sites, in a cell of 48 formula units, as a film", "what_changes": "the strain", "about": "These values are gathered from the members' own records, and the series may have further members that aren't given here. A pair of members is compared in the methods that have both. The methods disagree on it if two put it in opposite orders, each by more than any stated margin, and it's otherwise too close to tell if one is within that margin. Signs are counted likewise. A percentage is null where the mean size is within the margin. Agreement between methods doesn't show that they're right.", "quantities": [{"quantity": "the wurtzite phase's gap, in eV", "methods_and_checks": ["DFT, from structures that the learned potential PET-MAD proposed. Each semilocal functional has its own relaxations, and any other method is a single point on those of r²SCAN+rVV10. A film is a bulk cell, strained from its own composition's stress-free wurtzite phase. The gap counts a defect's level. The nearest checks against measurements follow. The HSE06 gap, against AlScN, AlBN, AlYN and ZnMgO films: 12% off on 13 values (mark 10%); the changes are 39% off; 7 of 8 go the right way. This missed our marks."], "members": [{"member": "-2%", "r²SCAN+rVV10": 2.11, "r²SCAN": 2.11, "PBEsol": 1.65, "LDA": 1.87, "HSE06": 3.04}, {"member": "0%", "r²SCAN+rVV10": 2.02, "r²SCAN": 2.02, "PBEsol": 1.56, "LDA": 1.78, "HSE06": 2.94}, {"member": "2%", "r²SCAN+rVV10": 1.88, "r²SCAN": 1.87, "PBEsol": 1.43, "LDA": 1.65, "HSE06": 2.79}], "agreement": {"margin": 0.03, "all methods": {"on_each_member's_sign": {"agree": 3, "disagree": 0}, "on_each_pair's_order": {"agree": 3, "disagree": 0}}, "r²SCAN against r²SCAN+rVV10": {"on_each_member's_sign": {"agree": 3, "disagree": 0}, "on_each_pair's_order": {"agree": 3, "disagree": 0}, "mean_difference": -0.00333, "mean_absolute_difference_as_percent_of_the_mean_size": 0.2, "mean_absolute_difference_in_changes_between_members_as_percent_of_their_mean_size": 4.3}, "PBEsol against r²SCAN+rVV10": {"on_each_member's_sign": {"agree": 3, "disagree": 0}, "on_each_pair's_order": {"agree": 3, "disagree": 0}, "mean_difference": -0.457, "mean_absolute_difference_as_percent_of_the_mean_size": 22.8, "mean_absolute_difference_in_changes_between_members_as_percent_of_their_mean_size": 4.3}, "LDA against r²SCAN+rVV10": {"on_each_member's_sign": {"agree": 3, "disagree": 0}, "on_each_pair's_order": {"agree": 3, "disagree": 0}, "mean_difference": -0.237, "mean_absolute_difference_as_percent_of_the_mean_size": 11.8, "mean_absolute_difference_in_changes_between_members_as_percent_of_their_mean_size": 4.3}, "HSE06 against r²SCAN+rVV10": {"on_each_member's_sign": {"agree": 3, "disagree": 0}, "on_each_pair's_order": {"agree": 3, "disagree": 0}, "mean_difference": 0.92, "mean_absolute_difference_as_percent_of_the_mean_size": 45.9, "mean_absolute_difference_in_changes_between_members_as_percent_of_their_mean_size": 8.7}}}, {"quantity": "the barrier to uniform reversal by the layered hexagonal structure, in meV per formula unit", "methods_and_checks": ["DFT, from structures that the learned potential PET-MAD proposed. Each semilocal functional has its own relaxations, and any other method is a single point on those of r²SCAN+rVV10. A film is a bulk cell, strained from its own composition's stress-free wurtzite phase. A barrier is its top over the starting state, so it leaves out the larger climb from any lower structure on the way. Barriers have no measured values. The nearest checks against measurements follow, for r²SCAN+rVV10. The steepest slope of a uniform reversal's energy against its polarisation, in stress-free cells, against alloy films' coercive fields: 4.0 times as large on 9 values (mark 50%). This missed our marks. In clamped AlScN it's 6 times. Films switch by nuclei and moving walls. That slope's relative changes, against those of coercive fields: the changes are 39% off; 12 of 14 go the right way. This met our marks."], "members": [{"member": "-2%", "r²SCAN+rVV10": 633.1, "r²SCAN": 616.1, "PBEsol": 595.8, "LDA": 626.0, "HSE06": 629.5}, {"member": "0%", "r²SCAN+rVV10": 547.8, "r²SCAN": 542.0, "PBEsol": 515.6, "LDA": 536.5, "HSE06": 553.9}, {"member": "2%", "r²SCAN+rVV10": 447.2, "r²SCAN": 449.2, "PBEsol": 417.8, "LDA": 432.1, "HSE06": 458.6}], "agreement": {"margin": 2.0, "all methods": {"on_each_member's_sign": {"agree": 3, "disagree": 0}, "on_each_pair's_order": {"agree": 3, "disagree": 0}}, "r²SCAN against r²SCAN+rVV10": {"on_each_member's_sign": {"agree": 3, "disagree": 0}, "on_each_pair's_order": {"agree": 3, "disagree": 0}, "mean_difference": -6.93, "mean_absolute_difference_as_percent_of_the_mean_size": 1.5, "mean_absolute_difference_in_changes_between_members_as_percent_of_their_mean_size": 10.2}, "PBEsol against r²SCAN+rVV10": {"on_each_member's_sign": {"agree": 3, "disagree": 0}, "on_each_pair's_order": {"agree": 3, "disagree": 0}, "mean_difference": -33.0, "mean_absolute_difference_as_percent_of_the_mean_size": 6.1, "mean_absolute_difference_in_changes_between_members_as_percent_of_their_mean_size": 4.2}, "LDA against r²SCAN+rVV10": {"on_each_member's_sign": {"agree": 3, "disagree": 0}, "on_each_pair's_order": {"agree": 3, "disagree": 0}, "mean_difference": -11.2, "mean_absolute_difference_as_percent_of_the_mean_size": 2.1, "mean_absolute_difference_in_changes_between_members_as_percent_of_their_mean_size": 4.3}, "HSE06 against r²SCAN+rVV10": {"on_each_member's_sign": {"agree": 3, "disagree": 0}, "on_each_pair's_order": {"agree": 3, "disagree": 0}, "mean_difference": 4.63, "mean_absolute_difference_as_percent_of_the_mean_size": 1.3, "mean_absolute_difference_in_changes_between_members_as_percent_of_their_mean_size": 8.1}}}, {"quantity": "the barrier on the lowest free path found, in meV per formula unit", "methods_and_checks": ["DFT, from structures that the learned potential PET-MAD proposed. Each semilocal functional has its own relaxations, and any other method is a single point on those of r²SCAN+rVV10. A film is a bulk cell, strained from its own composition's stress-free wurtzite phase. A barrier is its top over the starting state, so it leaves out the larger climb from any lower structure on the way. On a free path the rows of atoms needn't reverse in step, so its barrier depends on the cell's size. The main method is r²SCAN+rVV10. The other methods have only the saddle that is highest in the main one. Barriers have no measured values. The nearest checks against measurements follow, for r²SCAN+rVV10. The steepest slope of a uniform reversal's energy against its polarisation, in stress-free cells, against alloy films' coercive fields: 4.0 times as large on 9 values (mark 50%). This missed our marks. In clamped AlScN it's 6 times. Films switch by nuclei and moving walls. That slope's relative changes, against those of coercive fields: the changes are 39% off; 12 of 14 go the right way. This met our marks."], "members": [{"member": "-2%", "r²SCAN+rVV10": 107.3, "r²SCAN": 100.2, "PBEsol": 100.0, "LDA": 107.9, "HSE06": 96.0}, {"member": "0%", "r²SCAN+rVV10": 99.9, "r²SCAN": 94.8, "PBEsol": 93.5, "LDA": 99.5, "HSE06": 93.5}, {"member": "2%", "r²SCAN+rVV10": 88.4, "r²SCAN": 84.2, "PBEsol": 81.6, "LDA": 86.6, "HSE06": 82.7}], "agreement": {"margin": 2.0, "all methods": {"on_each_member's_sign": {"agree": 3, "disagree": 0}, "on_each_pair's_order": {"agree": 3, "disagree": 0}}, "r²SCAN against r²SCAN+rVV10": {"on_each_member's_sign": {"agree": 3, "disagree": 0}, "on_each_pair's_order": {"agree": 3, "disagree": 0}, "mean_difference": -5.47, "mean_absolute_difference_as_percent_of_the_mean_size": 5.5, "mean_absolute_difference_in_changes_between_members_as_percent_of_their_mean_size": 15.3}, "PBEsol against r²SCAN+rVV10": {"on_each_member's_sign": {"agree": 3, "disagree": 0}, "on_each_pair's_order": {"agree": 3, "disagree": 0}, "mean_difference": -6.83, "mean_absolute_difference_as_percent_of_the_mean_size": 6.9, "mean_absolute_difference_in_changes_between_members_as_percent_of_their_mean_size": 4.8}, "LDA against r²SCAN+rVV10": {"on_each_member's_sign": {"agree": 3, "disagree": 0}, "on_each_pair's_order": {"agree": 3, "disagree": 0}, "mean_difference": -0.533, "mean_absolute_difference_as_percent_of_the_mean_size": 0.9, "mean_absolute_difference_in_changes_between_members_as_percent_of_their_mean_size": 12.7}, "HSE06 against r²SCAN+rVV10": {"on_each_member's_sign": {"agree": 3, "disagree": 0}, "on_each_pair's_order": {"agree": 3, "disagree": 0}, "mean_difference": -7.8, "mean_absolute_difference_as_percent_of_the_mean_size": 7.9, "mean_absolute_difference_in_changes_between_members_as_percent_of_their_mean_size": 29.6}}}, {"quantity": "the polarisation that reverses by the layered hexagonal structure, in μC/cm²", "methods_and_checks": ["DFT, from structures that the learned potential PET-MAD proposed. Each semilocal functional has its own relaxations, and any other method is a single point on those of r²SCAN+rVV10. A film is a bulk cell, strained from its own composition's stress-free wurtzite phase. The nearest checks against measurements follow, for r²SCAN+rVV10. The polarisation, against the remanent one of AlScN, AlBN, AlYN, AlGdN, GaScN and ZnMgO films: 7% off on 15 values (mark 10%); the changes are 37% off; 6 of 6 go the right way. This met our marks."], "members": [{"member": "-2%", "r²SCAN+rVV10": 140.7, "r²SCAN": 139.8, "PBEsol": 140.2, "LDA": 143.2}, {"member": "0%", "r²SCAN+rVV10": 132.5, "r²SCAN": 131.8, "PBEsol": 132.1, "LDA": 134.7}, {"member": "2%", "r²SCAN+rVV10": 125.0, "r²SCAN": 124.6, "PBEsol": 124.6, "LDA": 126.9}], "agreement": {"margin": 0.3, "all methods": {"on_each_member's_sign": {"agree": 3, "disagree": 0}, "on_each_pair's_order": {"agree": 3, "disagree": 0}}, "r²SCAN against r²SCAN+rVV10": {"on_each_member's_sign": {"agree": 3, "disagree": 0}, "on_each_pair's_order": {"agree": 3, "disagree": 0}, "mean_difference": -0.667, "mean_absolute_difference_as_percent_of_the_mean_size": 0.5, "mean_absolute_difference_in_changes_between_members_as_percent_of_their_mean_size": 3.2}, "PBEsol against r²SCAN+rVV10": {"on_each_member's_sign": {"agree": 3, "disagree": 0}, "on_each_pair's_order": {"agree": 3, "disagree": 0}, "mean_difference": -0.433, "mean_absolute_difference_as_percent_of_the_mean_size": 0.3, "mean_absolute_difference_in_changes_between_members_as_percent_of_their_mean_size": 0.6}, "LDA against r²SCAN+rVV10": {"on_each_member's_sign": {"agree": 3, "disagree": 0}, "on_each_pair's_order": {"agree": 3, "disagree": 0}, "mean_difference": 2.2, "mean_absolute_difference_as_percent_of_the_mean_size": 1.7, "mean_absolute_difference_in_changes_between_members_as_percent_of_their_mean_size": 3.8}}}]}